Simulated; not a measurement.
{"formula": "Na3CeU2Se6", "space_group": "C2/m", "property": "orbital make-up of the electronic states", "method": {"name": "r²SCAN+rVV10, with Löwdin's projections of the states", "program": "our DFT code", "known_error": "In our tests on 61 crystals, our DFT code and VASP agreed within 0.05 eV on a centre and 1 point on a share nine times in ten, but another choice of orbitals often changes a share by 10 to 60% of itself, and typically moves a centre by 0.1 eV, or by 0.3 for an early metal's d and 0.7 for a metal's p."}, "notes": ["Our DFT code projects the states on free atoms' orbitals, made orthogonal by Löwdin's method, and our own script averages over energy, so counts and shares are approximate.", "A shell's centre is the mean energy of the middle 80% of its filled states, over all its element's atoms, and its marks are the means around their 10% and 90% points. Its count includes its share of the bonds, so a formally empty shell has one too.", "In reality the 5f states of U are much changed by spin–orbit coupling and by correlation, which are left out, so their figures are only a rough guide.", "The shares of the highest filled and the lowest empty state are means over any states that are degenerate with them. Those within 0.3 eV can differ, since a flatter band nearby can outweigh that state.", "The rest of the states lies in shells that aren't named, such as most elements' outer s, or in no orbital, as between the atoms. Most metals' empty p shells aren't projected on, so their neighbours' counts and shares take in part of that weight.", "The d shells of Ce and U are wide enough to take in part of the neighbours' states, so their weight in the filled states can be too high.", "These states are calculated without spin–orbit coupling, which would split Ce 4f and Se 4p, and could mix or swap the make-up of the band edges.", "The remaining notes are on the crystal's structure and ground state.", "r²SCAN leaves the 4f electron of trivalent Ce at the Fermi level, which can make an insulator a metal. A partly filled 4f shell has several states in r²SCAN, and a calculation can end in one that is up to 0.1 eV per atom above the lowest.", "A partly filled 5f shell has several states in r²SCAN, and a calculation can end in one that is up to 0.1 eV per atom above the lowest, with another gap and another ranking of the magnetic orders.", "The ground state's moments on uranium are the spins alone, without the orbital moments that spin–orbit coupling brings. The real moments on uranium, and their order, may be quite different, or they may vanish.", "r²SCAN puts the filled 5f levels of uranium too high and the empty ones too low, so the real gap may be much wider than r²SCAN's.", "The ground state's two gaps alone don't show whether spin–orbit coupling has inverted the bands.", "With spin–orbit coupling a gap in r²SCAN+rVV10 is usually too narrow, unless the bands are inverted, so it needn't be nearer the real one than the gap without.", "r²SCAN+rVV10 can choose the wrong magnetic order, or give one to a crystal that really has none."], "caution": "The crystal's structure or ground state is in some doubt; see the notes after the results.", "values": {"filled_shells": {"Ce 5d": {"electrons_per_atom": 1.8, "centre_eV": null, "lower_mark_eV": null, "upper_mark_eV": -1.9}, "Ce 4f": {"electrons_per_atom": 1.3, "centre_eV": -0.44, "lower_mark_eV": -2.4, "upper_mark_eV": -0.2}, "U 6d": {"electrons_per_atom": 2.0, "centre_eV": null, "lower_mark_eV": null, "upper_mark_eV": -2.6}, "U 5f": {"electrons_per_atom": 3.1, "centre_eV": -0.42, "lower_mark_eV": -2.3, "upper_mark_eV": -0.1}, "Se 4p": {"electrons_per_atom": 4.7, "centre_eV": -3.35, "lower_mark_eV": -4.5, "upper_mark_eV": -2.5}}, "shares_within_0.3_eV_of_the_valence_band_top_percent": {"U 5f": 71, "Ce 4f": 19, "Se 4p": 5, "U 6d": 2, "Ce 5d": 2, "the rest": 1}, "shares_within_0.3_eV_of_the_conduction_band_bottom_percent": {"U 6d": 45, "Ce 5d": 20, "Ce 4f": 10, "Se 4p": 9, "U 5f": 8, "the rest": 8}, "shares_of_the_highest_filled_state_percent": {"U 5f": 85, "Se 4p": 10, "Ce 4f": 4, "U 6d": 1, "the rest": 1}, "shares_of_the_lowest_empty_state_percent": {"U 6d": 53, "Ce 5d": 28, "Se 4p": 9, "U 5f": 1, "the rest": 9}, "other_spins_edge_below_the_valence_band_top_eV": 2.19, "other_spins_edge_above_the_conduction_band_bottom_eV": 0.44, "top_and_bottom_have_opposite_spins": false}, "structure": {"cell": {"a": 7.368, "b": 12.763, "c": 7.298, "beta": 109.67}, "sites": [["Na", "2a", 0, 0, 0], ["Na", "4g", 0, 0.334, 0], ["Ce", "2d", 0, 0.5, 0.5], ["U", "4h", 0, 0.167, 0.5], ["Se", "4i", 0.2434, 0, 0.7404], ["Se", "8j", 0.2484, 0.3317, 0.7403]], "relaxed_in": "r²SCAN+rVV10", "starting_structure": "a calculated one from the Alexandria database"}, "ground_state": {"method": "r²SCAN+rVV10", "program": "our DFT code", "energy_above_hull_meV_per_atom": 0, "magnetic_order": "ferromagnetic", "kind_of_order_is_decided_in_this_method": false}, "notes_on_the_results": {"notes": ["Part of Ce 5d lies far down, among the s bands, which pull its lower mark down to −11.5 eV, and can pull its centre too, which comes out at −4.19 eV, so neither is given as a value.", "Part of U 6d lies far down, among the s bands, which pull its lower mark down to −13.3 eV, and can pull its centre too, which comes out at −4.69 eV, so neither is given as a value.", "Energies are from the valence-band top, and states are counted down to −12 eV, or −17 for Ce 5d, U 6d and Se 4p. A shell may have gaps between its marks, so its centre is a mean and needn't be a level. Weight in a distant band can pull a mark far out, and the centre too.", "The remaining notes are on the crystal's structure and ground state.", "The magnetic order is undecided, since an order that lay near or below parallel spins in rougher runs has no final run on this structure."]}, "run_times": {"this_property": ["Our DFT code, r²SCAN+rVV10 single point with density of states, with its SCF unconverged (24 atoms, 60 k-points, 320-point k-mesh for the density of states, spin-polarised): 20 min on 16 vCPUs (Intel Xeon).", "Our DFT code, r²SCAN+rVV10 single point with density of states (24 atoms, 60 k-points, 320-point k-mesh for the density of states, spin-polarised): 28 min on 32 vCPUs (Intel Xeon).", "Together these used 20 vCPU-hours."]}}